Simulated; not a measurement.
{"formula": "PdInTe", "space_group": "F-43m", "property": "Bader charges", "method": {"name": "r²SCAN, with Bader's analysis of the density", "program": "our DFT code", "known_error": "In our tests on over 100 crystals, our DFT code's and VASP's mean charges of an element differed by 0.01 e in the median, and by about 0.3 e at most, in perchlorates, where our DFT code's match a calculation with all the electrons."}, "notes": ["A Bader charge is not an oxidation state: in a salt it's usually smaller, and in an alloy it also counts how the atoms share the space.", "Our own script averages the atoms' charges, and gives any maximum of the density on a bond between two like atoms of a non-metal or metalloid to those atoms.", "Electrons between the atoms, as in an electride, count as an atom's unless the density has a maximum there.", "The values leave out spin–orbit coupling."], "structure": {"cell": {"a": 6.601}, "sites": [["Pd", "4a", 0, 0, 0], ["In", "4c", 0.25, 0.25, 0.25], ["Te", "4d", 0.75, 0.75, 0.75]], "relaxed_in": "r²SCAN", "starting_structure": "a calculated one from the Alexandria database"}, "values": {"mean_charges_e": {"Pd": -0.41, "In": 0.68, "Te": -0.27}, "mean_basin_volumes_Å3": {"Pd": 20.1, "In": 21.4, "Te": 30.4}}, "ground_state": {"method": "r²SCAN", "program": "our DFT code", "energy_above_hull_meV_per_atom": 140, "magnetic_order": "none"}, "run_times": {"this_property": ["Our DFT code, r²SCAN single point with Bader charges (3 atoms, 14×14×14 k-mesh): 12 s on 4 vCPUs (Intel Xeon)."]}}